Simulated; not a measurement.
{"formula": "Ba3YSb3", "space_group": "C2/c", "property": "electric field gradients and quadrupole couplings", "method": {"name": "r²SCAN+rVV10", "program": "dft", "known_error": "In our tests on 74 crystals, 83 quadrupole couplings of various elements lay typically 10% from the measured ones, and within 25% four times in five, though small ones can be far off."}, "notes": ["The gradients are for atoms at rest. Vzz is the tensor's principal value of largest size. A coupling is the size of eQVzz/h, for the isotope's tabulated quadrupole moment Q (Stone, IAEA, INDC(NDS)-0833, 2021). A site's number counts its element's sites in the structure's order.", "Spin–orbit coupling is left out, which can move the gradients at and beside Sb. In our tests it moved some heavy elements' by next to nothing, and Bi's in Bi₂Se₃ by over half.", "The remaining notes are on the crystal's structure and ground state.", "Without spin–orbit coupling, a narrow gap in r²SCAN+rVV10 of a compound of Sb, Te, Hg or Tl can be too wide as well as too narrow."], "values": {"sites": {"Ba1": {"Vzz_1e21_V_per_m2": 4.99, "asymmetry": 0.34, "isotope": "137Ba", "quadrupole_coupling_size_MHz": 28.5, "highest_NQR_line_MHz": 14.5}, "Ba2": {"Vzz_1e21_V_per_m2": 9.29, "asymmetry": 0.13, "isotope": "137Ba", "quadrupole_coupling_size_MHz": 53.0, "highest_NQR_line_MHz": 26.6}, "Y": {"Vzz_1e21_V_per_m2": 3.4, "asymmetry": 0.07}, "Sb1": {"Vzz_1e21_V_per_m2": -4.74, "asymmetry": 0.2, "Vzz_axis": "towards a neighbouring Ba", "isotope": "121Sb", "quadrupole_coupling_size_MHz": 62.2, "highest_NQR_line_MHz": 18.5}, "Sb2": {"Vzz_1e21_V_per_m2": -6.69, "asymmetry": 0.3, "Vzz_axis": "at 30° to its shortest bond (to Y)", "isotope": "121Sb", "quadrupole_coupling_size_MHz": 87.8, "highest_NQR_line_MHz": 25.9}}}, "structure": {"cell": {"a": 10.601, "b": 13.646, "c": 8.612, "beta": 119.89}, "sites": [["Ba", "4a", 0, 0, 0], ["Ba", "8f", 0.1668, 0.2925, 0.1966], ["Y", "4e", 0, 0.5591, 0.25], ["Sb", "4e", 0, 0.7873, 0.25], ["Sb", "8f", 0.2017, 0.4312, 0.5707]], "relaxed_in": "r²SCAN+rVV10", "starting_structure": "a guess, made by putting other elements into another crystal's structure, and relaxing or resizing it with learned potentials"}, "ground_state": {"method": "r²SCAN+rVV10", "program": "dft", "energy_above_hull_meV_per_atom": 0, "magnetic_order": "none"}, "notes_on_the_results": {"notes": ["By Löwdin's projections, Sb1's p orbital along the axis of Vzz holds 1.32 electrons, and the two across it 1.33 each on average; Sb2's p orbital along the axis of Vzz holds 1.36 electrons, and the two across it 1.33 each on average. These counts move charge from anions to cations, so they compare only between sites with like neighbours, and to about 0.03 electron. In our tests an imbalance of under 0.2 electron followed the gradient poorly."]}, "run_times": {"this_property": ["r²SCAN+rVV10 single point with electric field gradients (14 atoms, 80 k-points): 14 s on 16 vCPUs (AMD EPYC).", "r²SCAN+rVV10 single point (14 atoms, 80 k-points): 20 s on 16 vCPUs (AMD EPYC).", "Together these used 9.1 vCPU-minutes."]}}